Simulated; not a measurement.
{"formula": "Ca3Ge2As4", "space_group": "P2_1/c", "property": "orbital make-up of the electronic states", "method": {"name": "r²SCAN, with Löwdin's projections of the states", "program": "our DFT code", "known_error": "In our tests on 61 crystals, our DFT code and VASP agreed within 0.05 eV on a centre and 1 point on a share nine times in ten, but another choice of orbitals often changes a share by 10 to 60% of itself, and typically moves a centre by 0.1 eV, or by 0.3 for an early metal's d and 0.7 for a metal's p."}, "notes": ["Our DFT code projects the states on free atoms' orbitals, made orthogonal by Löwdin's method, and our own script averages over energy, so counts and shares are approximate.", "A shell's centre is the mean energy of the middle 80% of its filled states, over all its element's atoms, and its marks are the means around their 10% and 90% points. Its count includes its share of the bonds, so a formally empty shell has one too.", "Energies are from the valence-band top, and states are counted down to −17 eV. A shell may have gaps between its marks, so its centre is a mean and needn't be a level. Weight in a distant band can pull a mark far out, and the centre too.", "The shares of the highest filled and the lowest empty state are means over any states that are degenerate with them. Those within 0.3 eV can differ, since a flatter band nearby can outweigh that state.", "The rest of the states lies in shells that aren't named, such as most elements' outer s, or in no orbital, as between the atoms. Most metals' empty p shells aren't projected on, so their neighbours' counts and shares take in part of that weight.", "The empty d shell of Ca is projected on for the shares, and not for the counts.", "The d shell of Ca is wide enough to take in part of the neighbours' states, so its weight in the filled states can be too high."], "structure": {"cell": {"a": 7.311, "b": 17.932, "c": 7.271, "beta": 111.66}, "sites": [["Ca", "4e", 0.2176, 0.1833, 0.0127], ["Ca", "4e", 0.2556, 0.0583, 0.5115], ["Ca", "4e", 0.2627, 0.5616, 0.5022], ["Ge", "4e", 0.2096, 0.6271, 0.0311], ["Ge", "4e", 0.3185, 0.7409, 0.9205], ["As", "4e", 0.0027, 0.5595, 0.7453], ["As", "4e", 0.03, 0.6862, 0.2238], ["As", "4e", 0.4857, 0.1954, 0.7684], ["As", "4e", 0.4946, 0.0659, 0.2526]], "relaxed_in": "r²SCAN", "starting_structure": "a measured one from the Crystallography Open Database"}, "values": {"filled_shells": {"Ge 4s": {"electrons_per_atom": 1.3, "centre_eV": -9.26, "lower_mark_eV": -12.8, "upper_mark_eV": -5.1}, "Ge 4p": {"electrons_per_atom": 2.5, "centre_eV": null, "lower_mark_eV": null, "upper_mark_eV": -1.7}, "As 4s": {"electrons_per_atom": 1.7, "centre_eV": -10.21, "lower_mark_eV": -12.1, "upper_mark_eV": -6.0}, "As 4p": {"electrons_per_atom": 4.3, "centre_eV": -2.05, "lower_mark_eV": -4.8, "upper_mark_eV": -0.7}}, "shares_within_0.3_eV_of_the_valence_band_top_percent": {"As 4p": 79, "Ca 3d": 10, "Ge 4p": 6, "Ge 4s": 3, "the rest": 2}, "shares_within_0.3_eV_of_the_conduction_band_bottom_percent": {"Ca 3d": 42, "As 4p": 23, "Ge 4p": 13, "Ge 4s": 12, "As 4s": 2, "the rest": 8}, "shares_of_the_highest_filled_state_percent": {"As 4p": 82, "Ca 3d": 8, "Ge 4p": 5, "Ge 4s": 3, "the rest": 2}, "shares_of_the_lowest_empty_state_percent": {"Ca 3d": 48, "As 4p": 23, "Ge 4p": 11, "Ge 4s": 10, "As 4s": 1, "the rest": 7}}, "ground_state": {"method": "r²SCAN", "program": "our DFT code", "energy_above_hull_meV_per_atom": 0, "magnetic_order": "none"}, "notes_on_the_results": {"notes": ["Part of Ge 4p lies far down, among the s bands, which pull its lower mark down to −10.8 eV, and can pull its centre too, which comes out at −4.65 eV, so neither is given as a value.", "The remaining notes are on the crystal's structure and ground state.", "At its size, the gap in r²SCAN is typically 20 to 40% too narrow, by our tests, and can be under half the real one."]}, "run_times": {"this_property": ["Our DFT code, r²SCAN single point with density of states, 2 runs (36 atoms, 75 k-points, 256-point k-mesh for the density of states): 4.5 to 4.8 min each on 16 vCPUs (AMD EPYC).", "Of these, the runs added for the analysis of the shells (methods run: r²SCAN) used 77 vCPU-minutes.", "Of these, the runs added for the analysis of the band edges (methods run: r²SCAN) used 71 vCPU-minutes.", "A calculation may also rest on runs that weren't added for it."]}}